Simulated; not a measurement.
{"formula": "Al7BN8", "space_group": "Cm", "property": "a dopant's or impurity's charge states, levels and formation energy", "of": {"defect": "Ga on B's site"}, "series": ["Guests on B's site in Al7BN8 (Cm)", "Ga on B's site in different crystals"], "results": {"r²SCAN": {"method": {"name": "r²SCAN supercell at one k-point, searched from several starting structures in PBEsol, corrected for its size, and set against HSE06's band edges, with the energies of the states that are stable or nearly so from a larger supercell of 240 atoms", "program": "VASP 6.6.1 for the supercells and the alignment of the band edges, and our DFT code for the host's permittivities, gap in HSE06 and competing phases, with our own scripts for the search, the relaxations and the size correction", "known_error": "As it's run here, against 16 measured levels of s and p elements on a site (12 in Si or Ge), this method was 0.09 eV off on average, or 7% of the gap (34% at worst), where guessing mid-gap is 31% off. That passed our mark. It gave no value for 2 more. The tests of the method as it's run here weren't blind: the calculation, and our rules for which values count, were refined after results on those cases had been seen, though nothing was fitted to them. Formation energies were checked only for 8 interstitial 3d metals in Si, and were 0.43 eV (16%) from measured ones on average, and mostly too low.", "formation_energies": "They are VASP's, all lowered by 0.06 eV, which is our DFT code's difference from it on single points at a charge of 0, each with its own elements. That is because VASP's PAW files here are lighter."}, "values": {"host_band_gap_in_HSE06_eV": 5.08, "stable_charges": [0], "further_charges_may_be_stable": true, "transition_levels": [], "formation_energy_with_fermi_level_at_valence_band_top_eV": {"0": -2.36}, "formation_energy_with_fermi_level_in_mid_gap_eV": -2.36, "growth_for_these_energies": {"favours_the_defect": "most", "chemical_potentials_from_elements_at_0_K_eV": {"Ga": 0.0, "B": -1.45}, "in_equilibrium_with": ["the phases into which the crystal would decompose, in its place", "solid GaN from the Materials Project", "solid BN from the Materials Project"]}}, "bader_charges": {"method": "Bader's partition of r²SCAN's density in our DFT code, on VASP's structures and spins, in units of e. They are usually much smaller than formal charges.", "doubt": "For this defect, or for many in silicon, our DFT code warned of the partition, or left some electrons in basins without a nucleus. So all these charges may be far off.", "by_the_cell's_charge": {"0": {"guest": 1.67, "atom_that_it_replaces": 2.16, "nearest_neighbours": [{"element": "N", "count": 4, "mean_charge": -2.3, "in_the_perfect_crystal": -2.41}]}, "−2": {"guest": 1.66, "atom_that_it_replaces": 2.16, "nearest_neighbours": [{"element": "N", "count": 4, "mean_charge": -2.3, "in_the_perfect_crystal": -2.41}]}}}, "second_code": {"method": "Our DFT code repeated the stable states in r²SCAN as single points on VASP's structures and spins, with its own PAW files and its own energies of the elements. It then searched each for a lower electronic state, with the spin free and the atoms held. The structures, the band edges, any change in a larger supercell and any hydrogen-like estimate are taken from the first calculation, so those aren't checked.", "formation_energy_from_the_elements_in_mid_gap": {"VASP_eV": -0.86, "dft_eV": -0.91, "difference_as_percent": -6.4}, "search_by_charge": {"0": "It found no state more than 0.05 eV lower.", "−2": "It found no state more than 0.05 eV lower."}}}, "HSE06": {"method": {"name": "HSE06 supercell at one k-point, with the atoms relaxed from where r²SCAN left them after a search in PBEsol, and corrected for its size, with r²SCAN's changes of energy in a larger supercell of 240 atoms", "program": "Our DFT code, after the semilocal runs in VASP 6.6.1, with our own scripts for the search, the relaxations and the size correction", "known_error": "As it's run here, against 18 measured levels of s and p elements on a site (13 in Si or Ge), this method was 0.08 eV off on average, or 9% of the gap (36% at worst), and mostly too high, where guessing mid-gap is 32% off. That passed our mark. The tests of the method as it's run here weren't blind: the calculation, and our rules for which values count, were refined after results on those cases had been seen, though nothing was fitted to them."}, "values": {"host_band_gap_eV": 5.04, "stable_charges": null, "transition_levels": [{"charges": "0/-2", "above_valence_band_eV": null, "below_conduction_band_eV": null}]}}, "DD-RSH-CAM": {"method": {"name": "DD-RSH-CAM supercell at one k-point, with the atoms relaxed from where r²SCAN left them after a search in PBEsol, and corrected for its size, with r²SCAN's changes of energy in a larger supercell of 240 atoms", "program": "Our DFT code, after the semilocal runs in VASP 6.6.1, with our own scripts for the search, the relaxations and the size correction", "known_error": "As it's run here, against 16 measured levels of s and p elements on a site (13 in Si or Ge), this method was 0.10 eV off on average, or 10% of the gap (42% at worst), and mostly too high, where guessing mid-gap is 31% off. That passed our mark. It gave no value for 2 more. The tests of the method as it's run here weren't blind: the calculation, and our rules for which values count, were refined after results on those cases had been seen, though nothing was fitted to them."}, "values": {"host_band_gap_eV": 5.89, "stable_charges": null, "transition_levels": [{"charges": "0/-2", "above_valence_band_eV": null, "below_conduction_band_eV": null}]}}}, "agreement": "This defect has settled charges or levels only in r²SCAN, so no other functional confirms them.", "formation_energy_from_the_elements_in_mid_gap": {"about": "The guest comes from its element at 0 K, and any atom that it replaces returns to its own, so no compound limits their chemical potentials. The Fermi level is in the middle of HSE06's gap, and each method has its own lowest charge there. The elements have r²SCAN's structures and magnetic orders in each method, but for weak moments and moves worth under 0.05 eV, and any change that r²SCAN found in a larger supercell is added in each. Unless it's noted otherwise, the r²SCAN and rev-vdW-DF2 values are VASP's, shifted by our DFT code's difference from it on single points in r²SCAN. The HSE06 value comes from the same code and supercells as its levels, with no dispersion forces. The rev-vdW-DF2 value comes from single points in VASP on r²SCAN's structures and spins, at each charge within 0.5 eV of the lowest in r²SCAN. HSE06's and rev-vdW-DF2's formation energies haven't been checked against measurements.", "r²SCAN": {"program": "VASP, shifted towards our DFT code", "charge": 0, "energy_eV": -0.91}, "HSE06": {"program": "our DFT code", "charge": 0, "energy_eV": -0.91, "by_charge_with_fermi_level_at_valence_band_top_eV": {"0": -0.91}}, "rev-vdW-DF2": {"program": "VASP, shifted towards our DFT code", "charge": 0, "energy_eV": -0.49}, "agreement": {"on_the_sign": "they agree", "spread_eV": 0.42, "spread_as_percent_of_the_mean_size": 55}}, "explaining_quantities": {"about": "These are for the first supercell, and the charges that came out stable, except those whose energy is only an estimate. Each functional relaxes from the last one's structure, and stops once it's predicted to gain under 8 meV more (16 in r²SCAN, after its first step), so distances may be a few hundredths of an Å off its own minimum, or still the last one's. One k-point can split bonds that should be equal, by as much as 6% for a soft centre in a narrow gap, and so a splitting of that size doesn't show a real distortion. A guest's move off its site may be false too. Orbitals are Kohn–Sham ones at the supercell's one k-point, which misses the band edges, and count from that functional's own valence-band top with no correction for the cell's charge, so they aren't transition levels. The nearest atoms needn't all be bonded.", "host_band_edges_on_r²SCAN's_structure_with_the_mean_potentials_aligned": {"r²SCAN": {"valence_band_top_eV": 0.0, "conduction_band_bottom_eV": 4.35}, "HSE06": {"valence_band_top_eV": -0.65, "conduction_band_bottom_eV": 4.43}}, "host_static_permittivity_in_r²SCAN_principal_values": [8.9, 9.5, 9.6], "r²SCAN": {"moments_and_shares": "within VASP's atomic spheres", "nearest_atoms_of_the_replaced_atom_Å": {"N": [1.63, 1.68, 1.71, 1.71]}, "by_charge": {"0": {"nearest_atoms_Å": {"N": [1.94, 1.95, 1.95, 1.96]}, "guest_off_its_site_Å": 0.06, "largest_move_of_a_host_atom_Å": 0.27, "the_cell's_moment_μB": 0, "highest_filled_orbital": {"eV": -0.16, "percent_on_the_guest": 1}, "lowest_empty_orbital": {"eV": 5.01, "percent_on_the_guest": 6}}, "-2": {"is_settled": false, "nearest_atoms_Å": {"N": [1.93, 1.94, 1.95, 1.96]}, "guest_off_its_site_Å": 0.06, "largest_move_of_a_host_atom_Å": 0.27, "the_cell's_moment_μB": 0, "highest_filled_orbital": {"eV": 2.91, "percent_on_the_guest": 0}, "lowest_empty_orbital": {"eV": 4.96, "percent_on_the_guest": 5}}}}, "HSE06": {"moments_and_shares": "Hirshfeld's and Voronoi's, in our DFT code", "nearest_atoms_of_the_replaced_atom_Å": {"N": [1.63, 1.68, 1.71, 1.71]}, "by_charge": {"0": {"is_settled": false, "nearest_atoms_Å": {"N": [1.95, 1.96, 1.97, 1.97]}, "guest_off_its_site_Å": 0.05, "largest_move_of_a_host_atom_Å": 0.29, "the_cell's_moment_μB": 0, "highest_filled_orbital": {"eV": -0.18, "percent_on_the_guest": 0}, "lowest_empty_orbital": {"eV": 5.72, "percent_on_the_guest": 2}}, "-2": {"is_settled": false, "nearest_atoms_Å": {"N": [1.95, 1.95, 1.96, 1.97]}, "guest_off_its_site_Å": 0.05, "largest_move_of_a_host_atom_Å": 0.29, "the_cell's_moment_μB": 0, "highest_filled_orbital": {"eV": 3.09, "percent_on_the_guest": 0}, "lowest_empty_orbital": {"eV": 5.7, "percent_on_the_guest": 2}}}}, "DD-RSH-CAM": {"moments_and_shares": "Hirshfeld's and Voronoi's, in our DFT code", "nearest_atoms_of_the_replaced_atom_Å": {"N": [1.63, 1.68, 1.71, 1.71]}, "by_charge": {"0": {"is_settled": false, "nearest_atoms_Å": {"N": [1.95, 1.96, 1.97, 1.97]}, "guest_off_its_site_Å": 0.06, "largest_move_of_a_host_atom_Å": 0.29, "the_cell's_moment_μB": 0, "highest_filled_orbital": {"eV": -0.19, "percent_on_the_guest": 0}, "lowest_empty_orbital": {"eV": 6.63, "percent_on_the_guest": 2}}, "-2": {"is_settled": false, "nearest_atoms_Å": {"N": [1.95, 1.96, 1.97, 1.98]}, "guest_off_its_site_Å": 0.05, "largest_move_of_a_host_atom_Å": 0.29, "the_cell's_moment_μB": 0, "highest_filled_orbital": {"eV": 3.31, "percent_on_the_guest": 0}, "lowest_empty_orbital": {"eV": 6.62, "percent_on_the_guest": 3}}}}}, "structure": {"host": {"relaxed_in": "r²SCAN", "relaxed_by": "our DFT code", "cell": {"a": 9.766, "b": 6.092, "c": 7.183, "beta": 132.7}, "sites": [["Al", "2a", 0, 0, 0], ["Al", "2a", 0.0951, 0, 0.6771], ["Al", "2a", 0.5158, 0, 0.004], ["Al", "4b", 0.2637, 0.2519, 0.5113], ["Al", "4b", 0.3422, 0.2447, 0.1726], ["B", "2a", 0.5887, 0, 0.6741], ["N", "2a", 0.3234, 0, 0.0039], ["N", "2a", 0.4203, 0, 0.671], ["N", "2a", 0.7938, 0, 0.9766], ["N", "2a", 0.9055, 0, 0.6749], ["N", "4b", 0.0727, 0.2707, 0.5221], ["N", "4b", 0.1504, 0.2458, 0.1743]], "starting_structure": "an ordered model of a disordered alloy, made by putting other elements into a structure from the Materials Project or the Crystallography Open Database and relaxing it with the learned potential PET-OMat"}, "defect_in_r²SCAN": {"supercell_vectors_Å": [[9.766, 0.0, 0.005], [4.883, -9.137, 0.003], [-0.018, 0.0, -10.558]], "the_16_nearest_atoms_from_the_guest_by_charge_Å": {"0": [["N", -1.94, 0.0, 0.0], ["N", 0.55, 0.0, 1.87], ["N", 0.61, -1.62, -0.91], ["N", 0.61, 1.62, -0.91], ["N", 2.98, 0.0, 0.02], ["Al", 2.42, 0.0, 1.8], ["Al", -2.45, 0.0, 1.78], ["Al", 2.5, -1.55, -0.87], ["Al", 2.5, 1.56, -0.87], ["Al", -2.51, -1.55, -0.86], ["Al", -2.51, 1.56, -0.86], ["Al", -0.02, -1.54, -2.68], ["Al", -0.02, 1.54, -2.68], ["Al", -0.01, -3.11, 0.02], ["Al", -0.01, 3.11, 0.02], ["Al", -0.01, -1.57, 2.71]], "-2, not settled": [["N", 0.58, 0.01, 1.85], ["N", -1.94, 0.0, -0.03], ["N", 0.61, 1.61, -0.9], ["N", 0.61, -1.61, -0.92], ["N", 2.99, -0.01, 0.0], ["Al", -2.45, 0.0, 1.77], ["Al", 2.45, -0.01, 1.79], ["Al", 2.49, 1.56, -0.88], ["Al", -0.02, 1.53, -2.67], ["Al", -2.51, 1.56, -0.87], ["Al", 2.5, -1.56, -0.91], ["Al", -2.52, -1.56, -0.88], ["Al", -0.02, -1.55, -2.69], ["Al", -0.01, -3.11, 0.02], ["Al", 0.01, -1.57, 2.7], ["Al", 0.0, 1.6, 2.7]]}}}, "notes": {"on all the methods": ["Charges from +2 to −2 were calculated, in a supercell of 96 atoms whose images lie 9.8 Å apart. There, at one mean-value k-point, away from Γ, VASP relaxed 53 defect structures with PBEsol, and then, with r²SCAN, the best at each charge that the defect held. A relaxation stops, often at its first step in the second functional, once it is predicted to gain under 4 meV more in the first or 8 meV in the second (16 after its first step), and that gain is counted. One that runs out of steps may have up to 50 meV left. The size correction (after Kumagai and Oba) uses a static permittivity of 8.9 to 9.6 by axis. Of the structures in PBEsol, 28 began from random distortions, at charges of 0, −1 and −2. Where PBEsol left other forms near the best there, the lowest few were relaxed in r²SCAN too. Last, one in PBEsol began from the best structure of a nearby charge. That stage found no clearly lower state that is counted.", "An electron that might trap itself beside it wasn't sought.", "Only the nearest neighbours are listed, so longer bonds may be left out.", "Every value leaves out spin–orbit coupling, which in r²SCAN hardly changes the host's gap.", "The host was relaxed with its symmetry kept. On a coarser k-mesh that both codes took, VASP's gap with the supercell's PAW files differs from our DFT code's in HSE06 by −0.005 eV (−0.1%), and in DD-RSH-CAM by −0.019 eV (−0.3%).", "DD-RSH-CAM's share of exact exchange comes from the electronic permittivity in r²SCAN, and wasn't made self-consistent. Fitted to the screening in the random-phase approximation on r²SCAN's bands, its inverse range is 1.45 Å⁻¹.", "The search can still miss a lower structure. In 91 settled defects of a random sample, twelve further random starting structures at each charge that they held lowered the least energy at some Fermi level by over 0.1 eV in 11, in r²SCAN's first supercell. The median of those falls was 0.4 eV (17% of the gap), and the largest 1.9 eV. Counting unstable charges too, 27 of 424 states fell by over 0.1 eV. This record's values include no such further random structures.", "To scale any error here, 0.1 eV is 2% of this crystal's gap in HSE06. The tests and other runs of ours that the methods' notes cite mostly used earlier builds of the programs."], "on r²SCAN": ["Its formation energy is below zero at every Fermi level, so either the crystal takes up this defect in bulk, or a competing phase that would limit it isn't listed.", "Aligned by the mean electrostatic potential, HSE06's valence-band top lies 0.65 eV below r²SCAN's, and its conduction-band bottom 0.08 eV above r²SCAN's, whose gap is 4.35 eV with the supercell's settings. Unless it is said below, a deep level stays put while those edges move, so its depth changes by that edge's shift.", "With r²SCAN, VASP also relaxed the states that are stable or nearly so in a larger supercell, of 240 atoms whose images lie 14.4 Å apart, and corrected them likewise. That changed their energies by −0.03 eV at 0, +0.26 eV at −1 and +0.17 eV at −2. The results include those changes, while the structures and the relaxation that follows a capture are the first cell's. Any other charge takes the change of the nearest one that was repeated. Counting from the valence-band top, the first cell alone gave (0/−2) at 4.86 eV. Not all of that is settled.", "At a charge of 0, it has 4 N at 1.95 Å, where B had 4 N at 1.63 to 1.71 Å. At a charge of −2, it has 4 N at 1.95 Å, where B had 4 N at 1.63 to 1.71 Å.", "These energies put the crystal 135 meV per atom above its competing phases of other formulas, so it is taken as level with them, which narrows the chemical potentials' range or fixes them.", "The following capture's numbers are only for information, and aren't settled, since the energy of one of its two charges isn't. At a charge of −2 the defect can capture a hole from the valence-band top, which frees 4.65 eV. The atoms then move, by 1.4 amu^½ Å in mass-weighted distance, and give 1.02 eV to phonons, so the emission peaks at 3.63 eV. Of that relaxation, 0.10 eV is the correction for the cell's size, mostly for the ions' polarisation beyond it. The motion and its forces are only those within the cell. By the forces that set off that motion, the phonons' mean energy is 85 meV, and so the Huang–Rhys factor is 12. That makes the band 0.69 eV wide at half its height in the cold, and 0.72 eV at 300 K. The two states' parabolas cross 3.2 eV up, which is the classical barrier to capture without light. Any error in HSE06's gap passes into these energies. This capture is at the level (−1/−2), 4.65 eV above the valence-band top and 0.44 eV below the conduction-band bottom. That isn't among the levels above, since the state at a charge of −1 misses being stable by 0.31 eV where it comes nearest. In that state, with one unpaired electron and 69% of the atoms' spin on three N and three B, it has 4 N at 1.95 Å, where B had 4 N at 1.63 to 1.71 Å.", "At a charge of −2, but for the move of the conduction-band bottom to HSE06's, electrons are bound hardly more deeply than in the perfect crystal, if at all, and may lie on the host. So that charge isn't counted. Whether a charge more negative than 0 is stable isn't known, since that turns on an energy that this method can't give.", "These numbers aren't settled, and are only for information. With the Fermi level at the valence-band top, the formation energy came out at 2.91 eV at a charge of −1 and 7.56 eV at −2. Counted from the valence-band top, the runs put the level (0/−2) at 4.96 eV.", "With the Fermi level at the valence-band top, the formation energy is 0.46 eV at a charge of +2. By these runs that charge is never stable, and in a larger cell the defect may not keep it.", "N₂ is taken as no richer than at 1000 K and 1 bar, and all else is at 0 K. No growth is in equilibrium with so unstable a crystal. ", "The supercell's shape and volume were held, and the strain around this Ga reaches its images, so the formation energies may be too high or too low.", "HSE06 often makes so wide a gap too narrow, by a few tenths of an eV or, in the widest, by over 2 eV, so levels may lie further from one edge or both than is given, and one just inside the true gap may be missed. The edges' error also passes into the formation energies of charged states, and of those with a shallow or localised carrier.", "The chemical potentials rest on energies at 0 K in r²SCAN, by our DFT code, of the elements, the host and any competing phases, each relaxed within its symmetry and searched for lower magnetic states in small cells. Those phases were picked from lists of known and predicted crystals by earlier calculations and learned potentials' estimates, so one may have been missed. Unmeasured cells that seem to be only the host with a little of the guest weren't counted.", "The formation energy depends only on the difference between the two chemical potentials, and other pairs may give the same."], "on HSE06": ["Our DFT code then relaxed the perfect cell and four of the defect's structures in HSE06, on the same lattice. The perfect cell's atoms moved by up to 0.01 Å, which gained 0.01 eV, and the defect's structures were given the same moves beforehand. The valence-band top and the gap of 5.04 eV are HSE06's by our DFT code for the crystal's own cell, whose atoms were relaxed likewise, but on a k-mesh and with its symmetry kept. That narrowed the gap by 0.04 eV.", "The study in r²SCAN has these doubts. At a charge of −2, but for the move of the conduction-band bottom to HSE06's, electrons are bound hardly more deeply than in the perfect crystal, if at all, and may lie on the host. So that charge isn't counted. Whether a charge more negative than 0 is stable isn't known, since that turns on an energy that this method can't give. The hybrid started only from its structures, so a level beside a charge of −2 isn't settled here either.", "At each structure's end our DFT code searched for a lower electronic state, with the net spin free. The atoms were held in that search, so it can miss a state that is lower only once they have moved. For the states that count it found none more than 0.03 eV lower.", "With r²SCAN, VASP also relaxed the states that are stable or nearly so in a larger supercell, of 240 atoms whose images lie 14.4 Å apart, and corrected them likewise. That changed their energies by −0.03 eV at 0, +0.26 eV at −1 and +0.17 eV at −2. HSE06 wasn't run in that cell, and its energies at those charges are given the same changes. Any other charge takes the change of the nearest one that was repeated.", "As the Fermi level rises through the gap, the defect's charge seems to go from 0 to −2. (0/−2) isn't settled, and came out 4.80 eV above the valence-band top and 0.24 eV below the conduction-band bottom. It takes more than one electron at once (negative U), and there the charge −1 lies 0.37 eV higher. No positive state was found to be stable in the gap.", "Counting from the valence-band top, the study from r²SCAN's energies, in HSE06's gap of 5.08 eV on r²SCAN's structure, has (0/−2) at 4.96 eV. Not all of that study's levels are settled.", "At a charge of 0, it has 4 N at 1.96 Å, where B had 4 N at 1.63 to 1.71 Å. At a charge of −2, it has 4 N at 1.96 Å, where B had 4 N at 1.63 to 1.71 Å.", "The defect's own relaxation in HSE06 gained 0.01 eV at +2, 0.02 eV at 0, 0.02 eV at −1 and 0.02 eV at −2.", "The following capture's numbers are only for information, and aren't settled, since one of its two states isn't counted as stable. At a charge of −2 the defect can capture a hole from the valence-band top, which frees 4.44 eV. The atoms then move, by 1.4 amu^½ Å in mass-weighted distance, and give 1.04 eV to phonons, so the emission peaks at 3.39 eV. Of that relaxation, 0.10 eV is the correction for the cell's size, mostly for the ions' polarisation beyond it. The motion and its forces are only those within the cell. By the forces that set off that motion, the phonons' mean energy is 87 meV, and so the Huang–Rhys factor is 12. That makes the band 0.71 eV wide at half its height in the cold, and 0.73 eV at 300 K. The two states' parabolas cross 2.8 eV up, which is the classical barrier to capture without light. Any error in HSE06's gap passes into these energies. This capture is at the level (−1/−2), 4.44 eV above the valence-band top and 0.61 eV below the conduction-band bottom. That isn't among the levels above, since the state at a charge of −1 misses being stable by 0.37 eV where it comes nearest. In that state, with one unpaired electron, it has 4 N at 1.96 Å, where B had 4 N at 1.63 to 1.71 Å.", "That near the conduction-band bottom, and at so high a charge, (0/−2) may not lie in the gap at all, given the error of the correction for the cell's size.", "HSE06 often makes so wide a gap too narrow, by a few tenths of an eV or, in the widest, by over 2 eV, so levels may lie further from one edge or both than is given, and one just inside the true gap may be missed."], "on DD-RSH-CAM": ["Our DFT code then relaxed the perfect cell and four of the defect's structures in DD-RSH-CAM, on the same lattice. The perfect cell's atoms hardly moved. The valence-band top and the gap of 5.89 eV are DD-RSH-CAM's by our DFT code for the crystal's own cell, whose atoms were relaxed likewise, but on a k-mesh and with its symmetry kept. That hardly changed the gap. DD-RSH-CAM's share of exact exchange falls from 100% at short range to 23% at long range, which is the inverse of the crystal's electronic permittivity, and is half way between at 0.3 Å.", "The study in r²SCAN has these doubts. At a charge of −2, but for the move of the conduction-band bottom to HSE06's, electrons are bound hardly more deeply than in the perfect crystal, if at all, and may lie on the host. So that charge isn't counted. Whether a charge more negative than 0 is stable isn't known, since that turns on an energy that this method can't give. The hybrid started only from its structures, so a level beside a charge of −2 isn't settled here either.", "At each structure's end our DFT code searched for a lower electronic state, with the net spin free. The atoms were held in that search, so it can miss a state that is lower only once they have moved. For the states that count it found none more than 0.03 eV lower.", "With r²SCAN, VASP also relaxed the states that are stable or nearly so in a larger supercell, of 240 atoms whose images lie 14.4 Å apart, and corrected them likewise. That changed their energies by −0.03 eV at 0, +0.26 eV at −1 and +0.17 eV at −2. DD-RSH-CAM wasn't run in that cell, and its energies at those charges are given the same changes. Any other charge takes the change of the nearest one that was repeated.", "As the Fermi level rises through the gap, the defect's charge seems to go from 0 to −2. (0/−2) isn't settled, and came out 5.41 eV above the valence-band top and 0.48 eV below the conduction-band bottom. It takes more than one electron at once (negative U), and there the charge −1 lies 0.36 eV higher. No positive state was found to be stable in the gap.", "Counting from the valence-band top, the study from r²SCAN's energies, in HSE06's gap of 5.1 eV, has (0/−2) at 4.96 eV. That puts (0/−2) 0.13 eV below HSE06's conduction-band bottom. Not all of that study's levels are settled.", "At a charge of 0, it has 4 N at 1.97 Å, where B had 4 N at 1.63 to 1.71 Å. At a charge of −2, it has 4 N at 1.96 Å, where B had 4 N at 1.63 to 1.71 Å.", "The defect's own relaxation in DD-RSH-CAM gained 0.03 eV at +2, 0.01 eV at 0, 0.02 eV at −1 and 0.02 eV at −2.", "The following capture's numbers are only for information, and aren't settled, since one of its two states isn't counted as stable. At a charge of −2 the defect can capture a hole from the valence-band top, which frees 5.05 eV. The atoms then move, by 1.5 amu^½ Å in mass-weighted distance, and give 1.08 eV to phonons, so the emission peaks at 3.97 eV. Of that relaxation, 0.10 eV is the correction for the cell's size, mostly for the ions' polarisation beyond it. The motion and its forces are only those within the cell. By the forces that set off that motion, the phonons' mean energy is 88 meV, and so the Huang–Rhys factor is 12. That makes the band 0.73 eV wide at half its height in the cold, and 0.75 eV at 300 K. The two states' parabolas cross 3.6 eV up, which is the classical barrier to capture without light. Any error in DD-RSH-CAM's gap passes into these energies. This capture is at the level (−1/−2), 5.05 eV above the valence-band top and 0.85 eV below the conduction-band bottom. That isn't among the levels above, since the state at a charge of −1 misses being stable by 0.36 eV where it comes nearest. In that state, with one unpaired electron, it has 4 N at 1.96 Å, where B had 4 N at 1.63 to 1.71 Å."]}, "run_times": ["HSE06 single point, with a search for lower states, in our DFT code, 2 runs (96 atoms): 156 to 297 s each on 8 vCPUs (AMD EPYC, Intel Xeon).", "HSE06 relaxation, with a search for lower states, in our DFT code, 6 runs (96 atoms): 151 to 2,030 s each on 8 vCPUs (AMD EPYC, Intel Xeon).", "HSE06 band edges of the host in our DFT code (16 atoms): 18 s on 16 vCPUs (AMD EPYC).", "HSE06 relaxation of the host's own cell in our DFT code (16 atoms): 50 s on 8 vCPUs (AMD EPYC).", "HSE06 band edges of the host in our DFT code (16 atoms): 128 s on 8 vCPUs (Intel Xeon).", "DD-RSH-CAM single point, with a search for lower states, in our DFT code, 2 runs (96 atoms): 243 to 635 s each on 8 vCPUs (AMD EPYC, Intel Xeon).", "DD-RSH-CAM relaxation, with a search for lower states, in our DFT code, 6 runs (96 atoms): 151 to 1,593 s each on 8 vCPUs (AMD EPYC, Intel Xeon).", "DD-RSH-CAM band edges of the host in our DFT code (16 atoms): 27 s on 16 vCPUs (AMD EPYC).", "DD-RSH-CAM relaxation of the host's own cell in our DFT code (16 atoms): 93 s on 8 vCPUs (AMD EPYC).", "DD-RSH-CAM band edges of the host in our DFT code (16 atoms): 83 s on 8 vCPUs (AMD EPYC).", "HSE06 single point of a reference in our DFT code, 2 runs (4 to 12 atoms): 19 to 38 s each on 8 vCPUs (AMD EPYC).", "r²SCAN single point, with a search for lower states, in our DFT code, 3 runs (96 atoms): 30 to 152 s each on 8 vCPUs (AMD EPYC, Intel Xeon).", "r²SCAN single point of a reference in our DFT code, 2 runs (4 to 12 atoms): 3 to 4 s each on 8 vCPUs (AMD EPYC)."]}